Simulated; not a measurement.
{"material": "amorphous SiO₂/largely crystalline HfO₂ with an oxide layer of 75% Y and 25% Li", "family": "dipole layers between amorphous silica and largely crystalline hafnia", "design": {"dopant": "Li", "codopant": "Y", "share": 75}, "added_cations_1e14_per_cm2": {"Li": 1.81, "Y": 5.44}, "method": "Learned potentials made this structure. NEP89 quenched the two films, and PET-MAD relaxed them, and then, with every mass set to 25 u, melted the middle of the stack at 5000 K, held it at 3200 K for 4.5 ps, cooled it to 1400 K in 9 ps and then to 100 K, and relaxed it. r²SCAN at 500 eV (PAW, Γ point, dipole correction) then relaxed it for up to 12 steps, towards 0.12 eV/Å. Atoms tagged 0 stayed where the potentials put them, and those tagged 2 moved as one body. The undoped stacks' and crystalline oxides' values were calculated beforehand in the DFT code, with the same PAW files. A threshold shift is the vacuum step of a blank, which is the same stack with a layer of HfO₂, less this stack's.", "check_against_measurements": "This method missed its check: for six elements, differences between mean shifts were 0.32 V off, where 0.25 was allowed and predicting no change gives 0.44. That supports a large change's direction, and not its size. The other quantities are unchecked. No measured shift was compared for Li. Measured with Y alone, in other stacks: −0.14 V for 0.1 nm of its oxide, and −0.22 V for 0.7 nm (Zheng et al., IEEE Transactions on Electron Devices, 2022).", "limits": "There is no silicon channel, gate metal or fixed charge, and the layer was put at the interface by hand. The potentials have no explicit long-range electrostatics. PET-MAD's energies favour large dipoles more than r²SCAN's do, so it probably exaggerates differences between layers. The slab's free faces can set its gap. The melt's height is fixed by an assumed volume for each oxide, which the added thickness mostly repeats.", "note": "This is one small glass. Its step scatters from glass to glass by 0.6 to 1.2 V, depending on the layer, so only the mean of many is a prediction. A state's shares are as the DFT code divides it among the atoms, and another division would give other shares.", "zero_of_the_shifts": "The blank only adds HfO₂ to HfO₂, which should shift nothing, yet its vacuum step lies 0.26 ± 0.05 V from that of the stack with no layer, for an unknown cause. So the zero of these shifts is unsure by about that much, and those from the blank were mostly more negative than the measured ones.", "threshold_shift_of_all_cells_V": {"mean": -0.529, "standard_error": 0.073, "cells": 128, "mean_from_the_stack_with_no_layer": -0.265}, "r2SCAN": {"vacuum_step_hafnia_less_silica_eV": -1.068, "slab_gap_eV": 4.401, "highest_filled_state_shares": {"Si": 0.03, "O": 0.95, "Hf": 0.01, "Y": 0.01, "Li": 0.0}, "lowest_empty_state_shares": {"Si": 0.0, "O": 0.39, "Hf": 0.6, "Y": 0.0, "Li": 0.0}, "threshold_shift_V": -0.532, "largest_force_left_eV_per_angstrom": 0.084, "dopants": {"Li": {"effective_coordination_number": 3.38, "oxygen_bond_angstrom": 1.94, "share_of_its_oxygens_on_Si": 0.29, "share_of_its_oxygens_on_Hf": 0.86}, "Y": {"effective_coordination_number": 5.36, "oxygen_bond_angstrom": 2.262, "share_of_its_oxygens_on_Si": 0.33, "share_of_its_oxygens_on_Hf": 0.7}}, "Si_O_Si_bridges": 41, "oxygens_on_one_Si": 14, "O_O_bonds": 0}, "structure_from_the_learned_potentials": {"cell_angstrom": [10.5, 10.5, 29.0], "elements": "Si Si Si Si O Si O O O O O O O O Si O Si O O O O Si Si O Si O Si Si O Si O Si O O Si O O Si Si O Si O O O Si O Si O O O O O O O O Si O O O Si O O O O O O Si O O O Si O O O O Hf Hf Hf O O Hf O Hf O Hf O O Hf O O Hf Hf O O Hf Hf O O Hf Hf O O O O Hf O O Hf O Hf O O Hf O O O O O O O Hf O O O O Hf Hf O O O O O Hf Hf O O O O O O O O Hf Hf O Y Y Li O O O Y O O Y Y Y O O O Li O", "tags": "101101010100101010011001100100000010100100011100110111110010110101011110122222222111122111122121111111221112212121212212111211212211122212122222111111111111111111", "positions_angstrom": [[3.793, 0.1, 11.894], [0.029, 0.477, 6.378], [5.711, 2.078, 13.348], [1.402, 0.871, 9.985], [0.359, 4.674, 5.739], [1.983, 4.693, 11.233], [9.82, 3.483, 7.761], [8.879, 0.086, 14.645], [0.684, 6.24, 7.948], [5.97, 1.787, 14.914], [0.181, 1.954, 5.726], [3.672, 9.9, 8.03], [5.874, 5.996, 14.92], [10.15, 7.222, 5.75], [4.547, 3.885, 9.662], [7.643, 7.976, 5.828], [10.314, 6.246, 9.388], [6.54, 6.491, 7.626], [8.519, 3.264, 5.458], [6.232, 10.489, 8.643], [3.567, 9.516, 15.681], [5.299, 6.483, 8.638], [2.772, 0.63, 7.428], [1.581, 7.992, 16.38], [0.17, 2.491, 12.117], [7.267, 3.893, 7.68], [9.726, 9.904, 8.899], [4.14, 8.743, 14.302], [4.418, 3.445, 8.129], [9.18, 8.419, 6.254], [9.658, 9.838, 5.578], [4.358, 3.107, 6.559], [4.987, 6.878, 5.547], [2.139, 1.494, 8.657], [1.894, 9.537, 16.123], [1.559, 10.446, 6.586], [3.535, 9.39, 12.937], [0.732, 6.16, 6.318], [6.57, 6.749, 6.037], [5.224, 8.001, 9.312], [3.713, 6.039, 6.21], [9.44, 8.628, 7.873], [3.912, 6.239, 7.814], [5.434, 2.85, 10.47], [4.956, 9.644, 9.058], [9.935, 7.573, 10.343], [8.556, 4.02, 8.635], [9.779, 0.637, 7.822], [4.424, 1.292, 12.762], [0.969, 10.063, 14.926], [2.232, 6.563, 5.817], [0.25, 1.824, 10.588], [5.394, 5.335, 9.755], [7.824, 8.156, 11.987], [8.162, 3.198, 9.956], [9.212, 8.675, 11.368], [7.074, 5.351, 5.387], [8.817, 5.601, 8.958], [1.463, 3.477, 12.167], [9.993, 3.36, 6.149], [0.718, 5.349, 10.404], [2.455, 0.552, 11.158], [3.708, 4.437, 5.862], [0.726, 9.943, 9.537], [3.584, 1.677, 6.47], [2.832, 5.664, 12.192], [7.146, 3.866, 6.055], [3.032, 4.093, 10.148], [4.804, 10.117, 10.678], [8.751, 9.903, 10.222], [10.252, 10.422, 13.847], [5.812, 2.971, 5.825], [0.582, 5.186, 15.547], [0.679, 6.598, 23.56], [7.683, 6.598, 23.553], [4.182, 10.479, 22.082], [5.932, 2.643, 23.183], [7.682, 10.481, 22.084], [5.932, 4.114, 21.79], [9.434, 6.642, 21.597], [9.431, 2.643, 23.19], [4.126, 0.348, 19.645], [4.395, 5.553, 13.451], [8.004, 7.819, 19.215], [9.481, 1.702, 19.446], [5.933, 6.642, 21.597], [9.433, 4.114, 21.799], [2.24, 6.16, 15.816], [9.157, 0.208, 17.851], [0.434, 0.042, 19.934], [7.838, 3.999, 18.104], [7.682, 5.229, 22.08], [7.678, 3.791, 23.61], [0.722, 5.346, 19.921], [0.682, 5.231, 22.086], [7.119, 7.246, 13.809], [4.173, 5.792, 19.929], [6.2, 5.287, 17.772], [9.086, 5.503, 15.426], [2.227, 1.142, 19.28], [2.749, 2.568, 18.106], [6.985, 1.857, 12.378], [2.429, 1.394, 21.6], [2.431, 9.367, 21.799], [4.314, 9.476, 17.872], [0.768, 2.543, 19.734], [2.384, 5.736, 17.746], [0.68, 10.481, 22.086], [5.934, 1.391, 21.6], [2.348, 6.79, 19.481], [2.428, 6.645, 21.602], [7.888, 0.094, 20.031], [4.182, 5.23, 22.081], [8.397, 5.631, 13.517], [4.184, 6.596, 23.556], [3.463, 7.256, 14.392], [9.431, 9.365, 21.794], [4.183, 3.788, 23.608], [9.329, 5.498, 17.684], [5.933, 9.363, 21.793], [5.966, 6.538, 19.318], [9.565, 2.884, 17.79], [7.672, 5.345, 19.91], [0.681, 1.348, 23.561], [6.006, 10.465, 17.596], [9.33, 9.33, 19.23], [2.432, 2.643, 23.186], [3.557, 4.732, 15.197], [7.68, 9.04, 23.61], [0.679, 9.041, 23.611], [6.492, 2.57, 17.499], [7.861, 4.062, 15.924], [9.462, 6.368, 19.454], [2.431, 7.893, 23.187], [4.182, 9.038, 23.61], [0.682, 3.791, 23.613], [0.334, 1.27, 13.165], [7.682, 1.348, 23.56], [5.402, 7.817, 17.895], [4.181, 1.346, 23.555], [2.432, 4.116, 21.797], [9.431, 1.394, 21.603], [5.932, 7.892, 23.183], [9.431, 7.892, 23.183], [9.36, 3.312, 12.411], [6.123, 1.369, 19.316], [1.045, 3.918, 18.063], [6.125, 7.737, 11.126], [2.19, 10.369, 17.508], [3.226, 8.445, 19.196], [5.486, 3.73, 13.35], [7.554, 0.824, 16.193], [5.891, 6.343, 12.356], [0.294, 7.864, 19.214], [7.515, 4.16, 12.036], [5.586, 3.932, 15.906], [6.947, 1.337, 10.226], [10.118, 9.311, 12.571], [7.817, 2.762, 19.732], [8.172, 7.25, 15.565], [6.423, 6.926, 16.523], [5.736, 8.746, 14.307]]}, "structure_after_r2SCAN": {"cell_angstrom": [10.5, 10.5, 29.0], "elements": "Si Si Si Si O Si O O O O O O O O Si O Si O O O O Si Si O Si O Si Si O Si O Si O O Si O O Si Si O Si O O O Si O Si O O O O O O O O Si O O O Si O O O O O O Si O O O Si O O O O Hf Hf Hf O O Hf O Hf O Hf O O Hf O O Hf Hf O O Hf Hf O O Hf Hf O O O O Hf O O Hf O Hf O O Hf O O O O O O O Hf O O O O Hf Hf O O O O O Hf Hf O O O O O O O O Hf Hf O Y Y Li O O O Y O O Y Y Y O O O Li O", "tags": "101101010100101010011001100100000010100100011100110111110010110101011110122222222111122111122121111111221112212121212212111211212211122212122222111111111111111111", "positions_angstrom": [[3.8, 0.016, 11.797], [0.029, 0.477, 6.378], [5.712, 1.943, 13.159], [1.394, 0.833, 9.962], [0.359, 4.674, 5.739], [1.961, 4.637, 11.207], [9.82, 3.483, 7.761], [8.845, -0.112, 14.43], [0.684, 6.24, 7.948], [5.922, 1.594, 14.708], [0.181, 1.954, 5.726], [3.672, 9.9, 8.03], [5.9, 5.836, 14.74], [10.15, 7.222, 5.75], [4.562, 3.869, 9.656], [7.643, 7.976, 5.828], [10.322, 6.216, 9.372], [6.54, 6.491, 7.626], [8.519, 3.264, 5.458], [6.269, 10.423, 8.525], [3.528, 9.314, 15.519], [5.299, 6.483, 8.638], [2.772, 0.63, 7.428], [1.528, 7.719, 16.069], [0.153, 2.43, 12.103], [7.267, 3.893, 7.68], [9.726, 9.904, 8.899], [4.192, 8.586, 14.17], [4.418, 3.445, 8.129], [9.18, 8.419, 6.254], [9.658, 9.838, 5.578], [4.358, 3.107, 6.559], [4.987, 6.878, 5.547], [2.139, 1.494, 8.657], [1.85, 9.274, 15.918], [1.559, 10.446, 6.586], [3.641, 9.257, 12.793], [0.732, 6.16, 6.318], [6.57, 6.749, 6.037], [5.228, 7.994, 9.3], [3.713, 6.039, 6.21], [9.44, 8.628, 7.873], [3.912, 6.239, 7.814], [5.496, 2.842, 10.417], [4.984, 9.623, 8.991], [9.958, 7.544, 10.3], [8.556, 4.02, 8.635], [9.779, 0.637, 7.822], [4.354, 1.258, 12.626], [0.953, 9.908, 14.77], [2.232, 6.563, 5.817], [0.241, 1.779, 10.569], [5.384, 5.324, 9.739], [7.836, 8.135, 11.934], [8.202, 3.161, 9.93], [9.216, 8.63, 11.302], [7.074, 5.351, 5.387], [8.817, 5.601, 8.958], [1.432, 3.431, 12.144], [9.993, 3.36, 6.149], [0.705, 5.278, 10.363], [2.43, 0.429, 11.111], [3.708, 4.437, 5.862], [0.728, 9.912, 9.499], [3.584, 1.677, 6.47], [2.784, 5.643, 12.141], [7.146, 3.866, 6.055], [3.051, 4.02, 10.171], [4.845, 10.145, 10.578], [8.739, 9.88, 10.196], [10.258, 10.312, 13.712], [5.812, 2.971, 5.825], [0.562, 4.899, 15.219], [0.597, 6.155, 23.252], [7.601, 6.155, 23.244], [4.1, 10.036, 21.774], [5.849, 2.2, 22.874], [7.6, 10.038, 21.776], [5.85, 3.671, 21.482], [9.352, 6.2, 21.289], [9.349, 2.2, 22.881], [4.06, -0.066, 19.408], [4.451, 5.438, 13.271], [7.932, 7.406, 18.917], [9.403, 1.29, 19.134], [5.851, 6.199, 21.289], [9.35, 3.671, 21.49], [2.199, 5.885, 15.527], [9.06, -0.18, 17.525], [0.34, -0.36, 19.626], [7.804, 3.621, 17.813], [7.6, 4.786, 21.771], [7.596, 3.348, 23.302], [0.656, 4.93, 19.617], [0.6, 4.788, 21.777], [7.158, 7.13, 13.716], [4.1, 5.358, 19.618], [6.177, 4.958, 17.49], [9.075, 5.232, 15.199], [2.152, 0.788, 19.044], [2.713, 2.212, 17.886], [6.985, 1.656, 12.221], [2.346, 0.951, 21.292], [2.349, 8.924, 21.49], [4.236, 9.122, 17.675], [0.67, 2.161, 19.433], [2.288, 5.372, 17.424], [0.598, 10.038, 21.777], [5.852, 0.948, 21.291], [2.285, 6.363, 19.186], [2.346, 6.202, 21.293], [7.808, -0.314, 19.717], [4.1, 4.787, 21.773], [8.424, 5.566, 13.299], [4.101, 6.153, 23.247], [3.548, 7.096, 14.244], [9.349, 8.922, 21.485], [4.1, 3.346, 23.3], [9.336, 5.092, 17.402], [5.85, 8.92, 21.485], [5.904, 6.148, 19.054], [9.492, 2.474, 17.467], [7.616, 4.936, 19.615], [0.599, 0.906, 23.252], [5.902, 10.137, 17.344], [9.241, 8.928, 18.883], [2.35, 2.2, 22.877], [3.568, 4.524, 14.926], [7.598, 8.597, 23.302], [0.596, 8.598, 23.302], [6.422, 2.252, 17.226], [7.816, 3.794, 15.625], [9.408, 5.973, 19.172], [2.348, 7.45, 22.878], [4.1, 8.595, 23.301], [0.6, 3.348, 23.304], [0.351, 1.199, 13.129], [7.6, 0.905, 23.251], [5.348, 7.482, 17.691], [4.099, 0.904, 23.246], [2.35, 3.673, 21.488], [9.349, 0.951, 21.295], [5.85, 7.449, 22.874], [9.349, 7.449, 22.875], [9.33, 3.208, 12.438], [6.035, 1.029, 19.035], [0.97, 3.526, 17.741], [6.157, 7.75, 11.08], [2.103, 10.029, 17.337], [3.128, 8.031, 18.935], [5.548, 3.6, 13.172], [7.43, 0.495, 15.937], [5.932, 6.285, 12.212], [0.212, 7.463, 18.902], [7.514, 4.075, 11.93], [5.547, 3.698, 15.678], [6.966, 1.284, 10.096], [10.203, 9.238, 12.432], [7.763, 2.371, 19.437], [8.207, 7.008, 15.459], [6.454, 6.653, 16.368], [5.788, 8.648, 14.256]]}, "run_times": ["melt and quench of 2 cells with the learned potential PET-MAD, 64 runs (162 atoms): 1,920 to 5,790 s each on 4 vCPUs (AMD EPYC, Intel Xeon).", "r²SCAN relaxation, 128 runs (162 atoms): 92 to 1,271 s each on 16 vCPUs (AMD EPYC, Intel Xeon).", "HSE06 single point, 4 runs (162 atoms): 438 to 804 s each on 16 vCPUs (AMD EPYC, Intel Xeon)."]}